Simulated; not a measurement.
{"formula": "Mg3GaSn2", "space_group": "C2/c", "property": "Bader charges", "method": {"name": "r²SCAN, with Bader's analysis of the density", "program": "our DFT code", "known_error": "In our tests on over 100 crystals, our DFT code's and VASP's mean charges of an element differed by 0.01 e in the median, and by about 0.3 e at most, in perchlorates, where our DFT code's match a calculation with all the electrons."}, "notes": ["A Bader charge is not an oxidation state: in a salt it's usually smaller, and in an alloy it also counts how the atoms share the space.", "Our own script averages the atoms' charges, and gives any maximum of the density on a bond between two like atoms of a non-metal or metalloid to those atoms.", "Electrons between the atoms, as in an electride, count as an atom's unless the density has a maximum there.", "The values leave out spin–orbit coupling.", "The remaining notes are on the crystal's structure and ground state.", "r²SCAN puts grey tin, the reference for Sn, about 0.1 eV per atom too far below white tin, the metal (against the real difference in Mehl et al., arXiv:2010.07168). So a metal's formation energy can be about 0.1 eV too high for each Sn atom, as our fit to measured intermetallics also finds, with a wide scatter. That changes its energy above the hull only where elemental Sn is a competing phase."], "values": {"mean_charges_e": {"Mg": 1.47, "Ga": -1.22, "Sn": -1.59}, "mean_basin_volumes_Å3": {"Mg": 7.7, "Ga": 30.9, "Sn": 39.1}}, "structure": {"cell": {"a": 15.316, "b": 6.082, "c": 5.711, "beta": 96.64}, "sites": [["Mg", "4e", 0, 0.1295, 0.25], ["Mg", "8f", 0.1629, 0.3766, 0.0868], ["Ga", "4e", 0, 0.6103, 0.25], ["Sn", "8f", 0.1606, 0.1307, 0.6083]], "relaxed_in": "r²SCAN", "starting_structure": "a calculated one from the Alexandria database"}, "ground_state": {"method": "r²SCAN", "program": "our DFT code", "energy_above_hull_meV_per_atom": 137, "magnetic_order": "none"}, "run_times": {"this_property": ["Our DFT code, r²SCAN single point with Bader charges (12 atoms, 405 k-points): 43 s on 16 vCPUs (Intel Xeon)."]}}